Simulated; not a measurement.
{"material": "amorphous SiO₂/largely crystalline HfO₂ with an oxide layer of 75% P and 25% Li", "family": "dipole layers between amorphous silica and largely crystalline hafnia", "design": {"dopant": "Li", "codopant": "P", "share": 75}, "added_cations_1e14_per_cm2": {"Li": 1.81, "P": 5.44}, "method": "Learned potentials made this structure. NEP89 quenched the two films, and PET-MAD relaxed them, and then, with every mass set to 25 u, melted the middle of the stack at 5000 K, held it at 3200 K for 4.5 ps, cooled it to 1400 K in 9 ps and then to 100 K, and relaxed it. r²SCAN at 500 eV (PAW, Γ point, dipole correction) then relaxed it for up to 12 steps, towards 0.12 eV/Å. Atoms tagged 0 stayed where the potentials put them, and those tagged 2 moved as one body. The undoped stacks' and crystalline oxides' values were calculated beforehand in the DFT code, with the same PAW files. A threshold shift is the vacuum step of a blank, which is the same stack with a layer of HfO₂, less this stack's. In trials with P alone, no chain of bonds joined the silica to the hafnia in 3 of 16 cells. The shift of such a cell is that of two separate faces with the oxide between them, and not of a bonded gate stack.", "check_against_measurements": "This method missed its check: for six elements, differences between mean shifts were 0.32 V off, where 0.25 was allowed and predicting no change gives 0.44. That supports a large change's direction, and not its size. The other quantities are unchecked. No measured shift was compared for Li. No measured shift was compared for P.", "limits": "There is no silicon channel, gate metal or fixed charge, and the layer was put at the interface by hand. The potentials have no explicit long-range electrostatics. PET-MAD's energies favour large dipoles more than r²SCAN's do, so it probably exaggerates differences between layers. The slab's free faces can set its gap. The melt's height is fixed by an assumed volume for each oxide, which the added thickness mostly repeats.", "note": "This is one small glass. Its step scatters from glass to glass by 0.6 to 1.2 V, depending on the layer, so only the mean of many is a prediction. A state's shares are as the DFT code divides it among the atoms, and another division would give other shares.", "zero_of_the_shifts": "The blank only adds HfO₂ to HfO₂, which should shift nothing, yet its vacuum step lies 0.26 ± 0.05 V from that of the stack with no layer, for an unknown cause. So the zero of these shifts is unsure by about that much, and those from the blank were mostly more negative than the measured ones.", "threshold_shift_of_all_cells_V": {"mean": -0.681, "standard_error": 0.123, "cells": 127, "mean_from_the_stack_with_no_layer": -0.417}, "r2SCAN": {"vacuum_step_hafnia_less_silica_eV": -0.306, "slab_gap_eV": 3.986, "highest_filled_state_shares": {"O": 0.95, "Si": 0.0, "Hf": 0.05, "P": 0.0, "Li": 0.0}, "lowest_empty_state_shares": {"O": 0.54, "Si": 0.11, "Hf": 0.34, "P": 0.01, "Li": 0.01}, "threshold_shift_V": -1.116, "largest_force_left_eV_per_angstrom": 0.111, "dopants": {"Li": {"effective_coordination_number": 2.93, "oxygen_bond_angstrom": 1.894, "share_of_its_oxygens_on_Si": 0.17, "share_of_its_oxygens_on_Hf": 0.67}, "P": {"effective_coordination_number": 4.07, "oxygen_bond_angstrom": 1.556, "share_of_its_oxygens_on_Si": 0.08, "share_of_its_oxygens_on_Hf": 0.88}}, "Si_O_Si_bridges": 47, "oxygens_on_one_Si": 2, "O_O_bonds": 0}, "structure_from_the_learned_potentials": {"cell_angstrom": [10.5, 10.5, 30.0], "elements": "O O Si O O O O O O Si Si O Si Si Si O O O Si O O O Si O O O Si Si O O Si O O O Si O Si O O Si O O O O O Si O Si O Si Si O O Si Si Si O O O O O Si O O O O Si Si O O O O Hf Hf O Hf O O Hf O Hf O O Hf Hf O Hf O Hf O O O O O O Hf O O O O O Hf O Hf O O Hf Hf O O Hf O O O O O O O O O Hf O O O O Hf O O Hf Hf Hf O O Hf O Hf Hf O O O O O Hf O O P Li O P O O O O P O P P O O P O O O O O O Li O", "tags": "100001000111110101000100000111101001000111011101100111001001000100101010111212121111222121222211111122111121212122212122121122121111222222221122111111111111111111111111", "positions_angstrom": [[5.408, 4.219, 10.43], [2.27, 1.735, 8.623], [4.449, 5.534, 6.425], [8.019, 7.15, 5.432], [8.524, 3.012, 6.657], [9.994, 5.441, 10.555], [5.318, 6.712, 5.684], [0.569, 9.319, 8.873], [6.514, 10.289, 7.923], [2.959, 0.788, 9.723], [2.065, 8.08, 12.017], [5.793, 8.48, 9.922], [0.367, 2.901, 13.045], [2.136, 0.502, 12.512], [6.81, 8.898, 8.74], [8.434, 1.047, 15.641], [5.598, 1.404, 6.06], [8.324, 9.055, 9.369], [6.651, 0.181, 6.325], [6.735, 7.722, 7.63], [9.37, 0.597, 8.076], [3.682, 0.897, 12.87], [8.494, 4.187, 7.77], [1.124, 5.967, 8.548], [9.398, 8.479, 7.123], [2.342, 7.92, 7.401], [1.857, 1.486, 7.035], [9.468, 3.892, 10.44], [4.394, 1.177, 10.35], [1.955, 6.81, 13.064], [6.449, 3.667, 11.579], [7.057, 4.287, 8.47], [3.89, 5.13, 12.926], [2.818, 5.676, 6.331], [5.484, 4.293, 8.815], [1.325, 4.252, 13.357], [4.62, 2.615, 6.558], [8.17, 0.663, 5.888], [8.886, 5.684, 7.353], [5.178, 8.487, 11.417], [1.692, 9.454, 12.796], [5.657, 7.186, 12.261], [1.88, 10.378, 6.803], [3.557, 8.321, 11.423], [10.372, 3.025, 11.497], [0.943, 6.071, 10.154], [4.791, 5.529, 8.02], [2.337, 5.293, 12.557], [5.621, 9.947, 12.012], [1.972, 9.331, 8.036], [1.638, 6.504, 7.081], [7.957, 3.67, 10.986], [1.209, 1.554, 13.284], [5.33, 5.883, 13.184], [9.27, 1.555, 6.753], [6.573, 7.714, 6.01], [1.119, 7.574, 10.778], [0.367, 1.914, 6.476], [4.869, 4.063, 5.825], [6.002, 2.173, 12.088], [4.868, 2.918, 8.159], [9.285, 6.987, 6.471], [3.149, 9.836, 9.028], [6.396, 4.716, 12.818], [9.59, 3.572, 8.798], [6.321, 9.27, 5.538], [4.972, 0.938, 11.857], [9.541, 9.507, 8.379], [1.899, 0.723, 10.934], [3.066, 2.214, 6.238], [2.076, 5.18, 10.957], [0.346, 6.641, 6.08], [4.989, 4.175, 20.487], [1.183, 9.701, 17.192], [10.22, 0.357, 20.897], [3.242, 0.704, 23.03], [6.708, 3.136, 20.974], [8.492, 9.796, 22.552], [3.384, 6.975, 18.963], [6.741, 7.39, 24.565], [8.689, 9.485, 20.36], [9.418, 6.362, 15.058], [1.777, 8.325, 18.494], [8.415, 4.33, 20.481], [10.242, 5.951, 23.042], [3.238, 4.577, 24.515], [8.496, 3.287, 24.138], [8.175, 5.371, 18.778], [4.994, 8.538, 24.136], [6.848, 5.689, 20.928], [1.494, 7.068, 22.749], [4.991, 1.822, 22.745], [4.993, 7.07, 22.747], [3.24, 9.828, 24.498], [4.505, 10.389, 18.64], [6.748, 6.99, 19.26], [3.386, 0.52, 20.843], [7.836, 8.6, 18.593], [0.5, 8.346, 15.707], [1.752, 0.448, 18.774], [10.241, 7.39, 24.564], [3.242, 5.951, 23.042], [3.139, 3.221, 20.291], [3.352, 1.637, 18.986], [2.001, 5.394, 18.569], [5.075, 4.376, 16.068], [6.741, 5.954, 23.039], [4.931, 9.445, 20.456], [10.246, 2.137, 24.558], [7.165, 0.818, 18.525], [8.492, 8.541, 24.136], [5.062, 5.54, 19.1], [8.497, 4.546, 22.559], [1.496, 1.821, 22.74], [1.488, 9.793, 22.551], [10.25, 8.363, 20.462], [6.744, 9.833, 24.508], [3.2, 8.407, 20.579], [4.998, 9.794, 22.552], [10.247, 4.58, 24.516], [1.379, 9.569, 20.376], [3.242, 2.134, 24.565], [10.216, 5.285, 20.922], [3.257, 9.671, 16.525], [4.988, 4.544, 22.559], [4.992, 3.287, 24.14], [9.836, 10.04, 17.816], [6.743, 4.58, 24.51], [1.549, 4.569, 20.496], [7.931, 10.092, 17.104], [8.612, 5.298, 16.831], [3.149, 5.787, 20.853], [8.491, 7.07, 22.747], [10.244, 0.702, 23.032], [6.742, 2.14, 24.561], [1.492, 8.537, 24.136], [6.742, 0.704, 23.033], [3.245, 7.388, 24.568], [10.242, 9.831, 24.507], [8.494, 1.821, 22.745], [0.528, 3.562, 18.952], [5.827, 9.913, 16.499], [1.495, 3.286, 24.138], [1.492, 4.542, 22.556], [4.197, 1.406, 16.925], [1.372, 4.143, 17.784], [3.928, 3.041, 16.206], [9.593, 7.014, 17.322], [5.245, 5.852, 16.192], [5.08, 8.037, 18.93], [6.779, 8.439, 20.799], [6.679, 6.174, 16.821], [9.652, 2.811, 14.128], [9.636, 7.667, 15.913], [0.318, 1.705, 16.12], [9.481, 2.159, 15.631], [6.909, 1.858, 19.725], [4.118, 6.614, 16.88], [6.741, 0.668, 20.817], [4.504, 10.402, 17.031], [5.44, 2.412, 19.244], [8.485, 8.637, 15.698], [0.579, 4.668, 16.616], [2.522, 3.172, 17.516], [8.79, 3.381, 16.331], [5.394, 6.439, 14.706], [0.662, 5.499, 14.914], [8.322, 2.548, 19.507]]}, "structure_after_r2SCAN": {"cell_angstrom": [10.5, 10.5, 30.0], "elements": "O O Si O O O O O O Si Si O Si Si Si O O O Si O O O Si O O O Si Si O O Si O O O Si O Si O O Si O O O O O Si O Si O Si Si O O Si Si Si O O O O O Si O O O O Si Si O O O O Hf Hf O Hf O O Hf O Hf O O Hf Hf O Hf O Hf O O O O O O Hf O O O O O Hf O Hf O O Hf Hf O O Hf O O O O O O O O O Hf O O O O Hf O O Hf Hf Hf O O Hf O Hf Hf O O O O O Hf O O P Li O P O O O O P O P P O O P O O O O O O Li O", "tags": "100001000111110101000100000111101001000111011101100111001001000100101010111212121111222121222211111122111121212122212122121122121111222222221122111111111111111111111111", "positions_angstrom": [[5.441, 4.214, 10.428], [2.27, 1.735, 8.623], [4.449, 5.534, 6.425], [8.019, 7.15, 5.432], [8.524, 3.012, 6.657], [10.022, 5.447, 10.56], [5.318, 6.712, 5.684], [0.569, 9.319, 8.873], [6.514, 10.289, 7.923], [2.968, 0.79, 9.725], [2.078, 8.09, 12.012], [5.713, 8.559, 9.839], [0.473, 2.945, 12.953], [2.146, 0.503, 12.515], [6.81, 8.898, 8.74], [8.327, 1.476, 15.406], [5.598, 1.404, 6.06], [8.322, 9.049, 9.365], [6.651, 0.181, 6.325], [6.735, 7.722, 7.63], [9.37, 0.597, 8.076], [3.691, 0.919, 12.846], [8.494, 4.187, 7.77], [1.124, 5.967, 8.548], [9.398, 8.479, 7.123], [2.342, 7.92, 7.401], [1.857, 1.486, 7.035], [9.506, 3.893, 10.431], [4.404, 1.186, 10.34], [1.953, 6.796, 13.051], [6.495, 3.665, 11.575], [7.057, 4.287, 8.47], [3.987, 5.215, 12.827], [2.818, 5.676, 6.331], [5.484, 4.293, 8.815], [1.521, 4.191, 13.243], [4.62, 2.615, 6.558], [8.17, 0.663, 5.888], [8.886, 5.684, 7.353], [5.192, 8.505, 11.359], [1.711, 9.454, 12.787], [5.79, 7.148, 11.986], [1.88, 10.378, 6.803], [3.58, 8.296, 11.448], [10.48, 3.025, 11.404], [0.962, 6.09, 10.152], [4.791, 5.529, 8.02], [2.431, 5.305, 12.492], [5.628, 9.951, 11.984], [1.972, 9.331, 8.036], [1.638, 6.504, 7.081], [8.005, 3.647, 10.986], [1.188, 1.538, 13.271], [5.434, 5.963, 13.036], [9.27, 1.555, 6.753], [6.573, 7.714, 6.01], [1.125, 7.593, 10.776], [0.367, 1.914, 6.476], [4.869, 4.063, 5.825], [6.022, 2.179, 12.079], [4.868, 2.918, 8.159], [9.285, 6.987, 6.471], [3.149, 9.836, 9.028], [6.47, 4.736, 12.796], [9.59, 3.572, 8.798], [6.321, 9.27, 5.538], [4.988, 0.946, 11.848], [9.541, 9.507, 8.379], [1.912, 0.718, 10.933], [3.066, 2.214, 6.238], [2.151, 5.236, 10.896], [0.346, 6.641, 6.08], [4.948, 4.722, 20.117], [0.916, 10.441, 16.894], [10.227, 0.894, 20.518], [3.227, 1.237, 22.65], [6.662, 3.658, 20.595], [8.476, 10.329, 22.171], [3.304, 7.613, 18.613], [6.725, 7.924, 24.184], [8.763, 10.017, 19.897], [9.384, 6.946, 14.724], [1.731, 8.994, 18.161], [8.397, 4.824, 20.116], [10.226, 6.484, 22.661], [3.222, 5.11, 24.135], [8.48, 3.82, 23.758], [8.215, 5.871, 18.418], [4.978, 9.072, 23.755], [6.834, 6.18, 20.545], [1.478, 7.601, 22.369], [4.975, 2.355, 22.364], [4.977, 7.603, 22.366], [3.224, 10.361, 24.118], [4.338, 10.898, 18.241], [6.687, 7.475, 18.894], [3.35, 1.076, 20.456], [7.705, 9.076, 18.164], [0.336, 9.006, 15.412], [1.641, 1.089, 18.442], [10.225, 7.923, 24.184], [3.226, 6.484, 22.661], [3.071, 3.793, 19.914], [3.283, 2.209, 18.628], [1.949, 6.002, 18.173], [5.098, 4.826, 15.907], [6.726, 6.487, 22.658], [4.962, 9.999, 20.067], [10.23, 2.67, 24.178], [6.977, 1.36, 18.134], [8.476, 9.074, 23.756], [5.023, 6.092, 18.747], [8.481, 5.079, 22.178], [1.48, 2.354, 22.359], [1.472, 10.326, 22.171], [10.271, 8.885, 20.11], [6.729, 10.366, 24.127], [3.209, 8.967, 20.234], [4.982, 10.327, 22.172], [10.231, 5.113, 24.135], [1.406, 10.134, 20.014], [3.226, 2.667, 24.184], [10.179, 5.825, 20.555], [3.034, 10.293, 16.116], [4.972, 5.077, 22.179], [4.976, 3.82, 23.759], [9.621, 10.559, 17.763], [6.727, 5.113, 24.129], [1.519, 5.148, 20.128], [7.65, 10.544, 16.797], [8.686, 5.782, 16.519], [3.104, 6.358, 20.467], [8.475, 7.603, 22.367], [10.228, 1.235, 22.651], [6.726, 2.673, 24.18], [1.477, 9.07, 23.756], [6.726, 1.238, 22.652], [3.229, 7.921, 24.187], [10.226, 10.364, 24.126], [8.478, 2.354, 22.364], [0.46, 4.178, 18.564], [5.624, 10.433, 16.101], [1.479, 3.819, 23.757], [1.477, 5.075, 22.176], [4.092, 1.97, 16.56], [1.314, 4.759, 17.417], [3.834, 3.591, 15.837], [9.524, 7.578, 16.996], [5.266, 6.307, 15.959], [5.043, 8.583, 18.558], [6.771, 8.964, 20.398], [6.69, 6.671, 16.556], [9.707, 3.046, 13.955], [9.514, 8.247, 15.6], [0.226, 1.923, 15.975], [9.428, 2.513, 15.453], [6.815, 2.396, 19.36], [4.122, 7.134, 16.518], [6.645, 1.197, 20.432], [4.303, 10.95, 16.643], [5.346, 2.969, 18.892], [8.329, 9.164, 15.373], [0.497, 5.282, 16.248], [2.427, 3.775, 17.099], [8.857, 3.792, 16.11], [5.466, 6.766, 14.432], [0.763, 6.395, 14.681], [8.244, 3.041, 19.113]]}, "run_times": ["melt and quench of 2 cells with the learned potential PET-MAD, 64 runs (168 atoms): 2,181 to 4,657 s each on 4 vCPUs (AMD EPYC, Intel Xeon).", "r²SCAN relaxation, 128 runs (168 atoms): 106 to 568 s each on 16 vCPUs (AMD EPYC, Intel Xeon).", "HSE06 single point, 4 runs (168 atoms): 390 to 736 s each on 16 vCPUs (AMD EPYC, Intel Xeon)."]}